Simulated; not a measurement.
{"material": "Fm-3m Co(100) on Fm-3m NdSb(100)", "family": "joints between two conductors", "design": {"substrate": "NdSb", "film": "Co Fm-3m", "fit": 1}, "method": "One abrupt interface between two stoichiometric slabs in vacuum, at 0 K, with the film strained to the substrate. Indices are on the axes of each space group's standard setting. Each crystal was relaxed beforehand in r²SCAN+rVV10 in VASP. The learned potential PET-MAD ranked its faces and endings, and with D3 chose the arrangement, and but for magnetic metals and some other magnets set the film's thinning and inner displacements and each slab's far face, which DFT holds as they are. r²SCAN+rVV10 in our DFT code (PAW, 480 eV, dipole correction) relaxed up to 6 Å on each side of the interface, and the same atoms of each slab alone, for up to three pairs of endings. The values are those of the pair with the highest work of separation less the cost of its two cuts, which is the potential's less what the bare slabs gain in DFT.", "check_against_measurements": {"summary": "The works were compared with published values for 30 pairs. The 6 pairs of solid elements, whose values rest on estimated surface energies, were 0.27 J/m² off (root mean square), but the 24 of a metal on a carbide, nitride or boride, mostly measured as liquid drops and then raised by 28% (the median by which the solid metals' calculated surface energies exceed their liquids' measured surface tensions), were 1.3 J/m² too high on average, and their differences hardly beat predicting none (1.15 against 1.26 J/m²). The work functions of 41 faces, nearly all of elements, were 0.31 eV off, and 0.11 eV too low on average. Works between other compounds, and the distance, are unchecked. About a fifth of the library was added after this comparison: most of its magnets, ordered alloys and semimetals, every crystal of over 24 atoms, and those with Pr, Nd or a noble gas.", "properties": {"work of separation": {"bar": "missed, with an error in a change of 1.18 J/m², against a bar of 0.45 and 1.44 for predicting no change", "least_change_taken_as_resolved": "1.45 J/m²"}, "contact potential": {"bar": "missed, with an error in a change of 0.41 eV, against a bar of 0.30 and 0.82 for predicting no change", "least_change_taken_as_resolved": "0.45 eV"}}}, "warnings": ["The 4f electrons of Nd are held in the core, as for a trivalent atom, by pslibrary's PAW files with an added f projector that was set by agreement with VASP.", "Nothing tests how far the two crystals would react in time, or whether this interface could be grown. Other faces, endings or oxygen contents can give very different values."], "caution": "Some of these results are doubtful; see the notes after them.", "substrate": {"formula": "NdSb", "space_group": "Fm-3m", "lattice_lengths_A": [6.386, 6.386, 6.386], "face": "(100)", "cells_in_the_ending": 1, "outer_planes_before_relaxing": "NdSb, NdSb at 3.2 Å", "on_the_relaxed_bare_face": "each element's outermost atom lies at a depth of 0.0 Å for Sb and 0.2 Å for Nd", "bare_work_function_eV": 4.0}, "film": {"formula": "Co", "space_group": "Fm-3m", "lattice_lengths_A": [3.502, 3.502, 3.502], "face": "(100)", "cells_in_the_ending": 1, "outer_planes_before_relaxing": "Co, Co at 1.8 Å", "note": "The lattice lengths are the unstrained crystal's, and the bare levels the strained film's.", "bare_work_function_eV": 4.44}, "fit": "13 cells of Co(100) on 4 of NdSb(100), with [05-1] along [011], in 81.6 Å² and 123 atoms; the film is strained by +1.1% and +1.1% in the plane and −1.3% along its normal", "values": {"work_of_separation_J_per_m2": 1.94, "shortest_distance_across_A": 2.54, "contact_potential_eV": 0.44}, "standard_errors": {}, "definitions": {"work_of_separation_J_per_m2": "The energy to part the interface into two relaxed slabs, with the film still strained.", "shortest_distance_across_A": "The shortest distance between an atom of the substrate and one of the film.", "contact_potential_eV": "The film's work function less the substrate's, on the bare faces that join."}, "search": ["the learned potential PET-MAD, with D3's dispersion, relaxed 32 placings, and has a work of separation of 2.79 J/m² for this one", "NdSb ends, before relaxing and in one cell of its face, in NdSb, NdSb at 3.2 Å", "the potential has no spin, and was given La in place of Nd and Ni in place of Co", "in the search, ferromagnetic Co kept its bulk's structure throughout"], "other_endings": [], "bonding": "shortest distance across 2.54 Å (Co–Sb, the film's atom first); contacts within 1.17 times their covalent radii and 0.7 Å of both atoms' shortest: Co–Sb 11.0 per nm² at 2.54–2.79 Å, Co–Nd 14.7 per nm² at 2.84–3.22 Å", "structure": {"cell_A": [[9.032, 0.0, 0.0], [0.0, 9.032, 0.0], [0.0, 0.0, 35.84]], "symbols": "Nd Sb Nd Sb Nd Sb Nd Sb Nd Sb Nd Sb Nd Sb Nd Sb Nd Sb Nd Sb Nd Sb Nd Sb Nd Sb Nd Sb Nd Sb Nd Sb Co Co Co Co Co Co Co Co Co Co Co Co Co Co Co Co Co Co Co Co Co Co Co Co Co Co Co Co Co Co Co Co Co Co Co Co Co Co Co Co Co Co Co Co Co Co Co Co Co Co Co Co Co Co Co Co Co Co Co Co Co Co Co Co Co Co Co Co Co Co Co Co Co Co Co Co Co Co Co Co Co Co Co Co Co Co Co Co Co Co Co", "substrate_atoms": 32, "positions_from_the_learned_potential_A": [[2.26, 2.28, 6.83], [9.03, 0.02, 6.68], [9.03, 0.01, 9.99], [2.25, 2.27, 10.01], [2.27, 2.26, 13.3], [9.03, 0.01, 13.24], [0.04, 9.01, 16.48], [2.27, 2.24, 16.61], [2.26, 6.79, 6.83], [9.03, 4.53, 6.68], [9.03, 4.53, 9.99], [2.25, 6.79, 10.01], [2.27, 6.77, 13.24], [9.03, 4.51, 13.23], [0.02, 4.53, 16.47], [2.28, 6.76, 16.36], [6.77, 2.28, 6.83], [4.51, 0.02, 6.68], [4.52, 0.01, 9.99], [6.77, 2.27, 10.01], [6.78, 2.26, 13.27], [4.54, 0.01, 13.24], [4.54, 8.99, 16.48], [6.8, 2.24, 16.92], [6.77, 6.79, 6.83], [4.51, 4.53, 6.68], [4.52, 4.53, 9.99], [6.77, 6.79, 10.01], [6.78, 6.77, 13.3], [4.53, 4.5, 13.23], [4.51, 4.48, 16.48], [6.79, 6.75, 16.61], [7.15, 0.51, 29.16], [6.8, 2.25, 27.44], [7.15, 0.51, 25.71], [6.8, 2.25, 23.98], [7.15, 0.51, 22.25], [6.8, 2.25, 20.52], [7.15, 0.51, 18.79], [1.59, 1.21, 29.16], [1.25, 2.94, 27.44], [1.59, 1.21, 25.71], [1.25, 2.94, 23.98], [1.59, 1.21, 22.25], [1.25, 2.94, 20.52], [1.59, 1.21, 18.79], [8.54, 2.6, 29.16], [8.19, 4.33, 27.44], [8.54, 2.6, 25.71], [8.19, 4.33, 23.98], [8.54, 2.6, 22.25], [8.19, 4.33, 20.52], [8.54, 2.6, 18.79], [5.07, 1.9, 29.16], [4.72, 3.64, 27.44], [5.07, 1.9, 25.71], [4.72, 3.64, 23.98], [5.07, 1.9, 22.25], [4.72, 3.64, 20.52], [5.07, 1.9, 18.79], [2.98, 3.29, 29.16], [2.64, 5.03, 27.44], [2.98, 3.29, 25.71], [2.64, 5.03, 23.98], [2.98, 3.29, 22.25], [2.64, 5.03, 20.52], [2.98, 3.29, 18.79], [0.9, 4.68, 29.16], [0.55, 6.42, 27.44], [0.9, 4.68, 25.71], [0.55, 6.42, 23.98], [0.9, 4.68, 22.25], [0.55, 6.42, 20.52], [0.9, 4.68, 18.79], [7.85, 6.07, 29.16], [7.5, 7.81, 27.44], [7.85, 6.07, 25.71], [7.5, 7.81, 23.98], [7.85, 6.07, 22.25], [7.5, 7.81, 20.52], [7.85, 6.07, 18.79], [6.46, 3.99, 29.16], [6.11, 5.72, 27.44], [6.46, 3.99, 25.71], [6.11, 5.72, 23.98], [6.46, 3.99, 22.25], [6.11, 5.72, 20.52], [6.46, 3.99, 18.79], [4.37, 5.38, 29.16], [4.03, 7.11, 27.44], [4.37, 5.38, 25.71], [4.03, 7.11, 23.98], [4.37, 5.38, 22.25], [4.03, 7.11, 20.52], [4.37, 5.38, 18.79], [2.29, 6.76, 29.16], [1.94, 8.5, 27.44], [2.29, 6.76, 25.71], [1.94, 8.5, 23.98], [2.29, 6.76, 22.25], [1.94, 8.5, 20.52], [2.29, 6.76, 18.79], [0.2, 8.15, 29.16], [8.89, 0.86, 27.44], [0.2, 8.15, 25.71], [8.89, 0.86, 23.98], [0.2, 8.15, 22.25], [8.89, 0.86, 20.52], [0.2, 8.15, 18.79], [5.76, 7.46, 29.16], [5.41, 0.16, 27.44], [5.76, 7.46, 25.71], [5.41, 0.16, 23.98], [5.76, 7.46, 22.25], [5.41, 0.16, 20.52], [5.76, 7.46, 18.79], [3.68, 8.85, 29.16], [3.33, 1.55, 27.44], [3.68, 8.85, 25.71], [3.33, 1.55, 23.98], [3.68, 8.85, 22.25], [3.33, 1.55, 20.52], [3.68, 8.85, 18.79]], "relaxed_positions_A": [[2.26, 2.28, 6.83], [9.03, 0.02, 6.68], [9.03, 0.01, 9.99], [2.25, 2.27, 10.01], [2.26, 2.26, 13.19], [9.03, 0.01, 13.16], [0.05, 9.05, 16.29], [2.26, 2.25, 16.48], [2.26, 6.79, 6.83], [9.03, 4.53, 6.68], [9.03, 4.53, 9.99], [2.25, 6.79, 10.01], [2.26, 6.77, 13.17], [9.02, 4.51, 13.16], [-0.02, 4.54, 16.29], [2.27, 6.76, 16.31], [6.77, 2.28, 6.83], [4.51, 0.02, 6.68], [4.52, 0.01, 9.99], [6.77, 2.27, 10.01], [6.78, 2.26, 13.18], [4.53, 0.0, 13.16], [4.55, 8.99, 16.29], [6.79, 2.25, 16.66], [6.77, 6.79, 6.83], [4.51, 4.53, 6.68], [4.52, 4.53, 9.99], [6.77, 6.79, 10.01], [6.78, 6.77, 13.19], [4.52, 4.5, 13.16], [4.49, 4.47, 16.29], [6.78, 6.76, 16.48], [7.15, 0.51, 29.18], [6.8, 2.25, 27.45], [7.15, 0.51, 25.72], [6.8, 2.25, 23.99], [7.15, 0.52, 22.26], [6.8, 2.25, 20.53], [7.15, 0.51, 18.8], [1.59, 1.21, 29.18], [1.25, 2.94, 27.45], [1.59, 1.21, 25.72], [1.25, 2.94, 23.99], [1.59, 1.22, 22.27], [1.24, 2.93, 20.54], [1.63, 1.17, 18.83], [8.54, 2.6, 29.18], [8.19, 4.33, 27.45], [8.54, 2.6, 25.72], [8.19, 4.33, 23.99], [8.53, 2.6, 22.26], [8.19, 4.33, 20.52], [8.54, 2.6, 18.8], [5.07, 1.9, 29.18], [4.72, 3.64, 27.45], [5.07, 1.9, 25.72], [4.72, 3.64, 23.99], [5.07, 1.9, 22.26], [4.72, 3.63, 20.52], [5.06, 1.9, 18.8], [2.98, 3.29, 29.18], [2.64, 5.03, 27.45], [2.98, 3.29, 25.72], [2.64, 5.03, 23.99], [2.99, 3.28, 22.27], [2.66, 5.03, 20.61], [2.94, 3.32, 18.83], [0.9, 4.68, 29.18], [0.55, 6.42, 27.45], [0.9, 4.68, 25.72], [0.55, 6.42, 23.99], [0.89, 4.66, 22.28], [0.55, 6.39, 20.61], [0.96, 4.72, 18.95], [7.85, 6.07, 29.18], [7.5, 7.81, 27.45], [7.85, 6.07, 25.72], [7.5, 7.81, 23.99], [7.84, 6.07, 22.27], [7.48, 7.82, 20.54], [7.88, 6.11, 18.82], [6.46, 3.99, 29.18], [6.11, 5.72, 27.45], [6.46, 3.99, 25.72], [6.11, 5.72, 23.99], [6.46, 3.98, 22.26], [6.13, 5.71, 20.54], [6.46, 3.99, 18.8], [4.37, 5.38, 29.18], [4.03, 7.11, 27.45], [4.37, 5.38, 25.72], [4.03, 7.11, 23.99], [4.39, 5.36, 22.28], [4.03, 7.13, 20.62], [4.33, 5.43, 18.96], [2.29, 6.76, 29.18], [1.94, 8.5, 27.45], [2.29, 6.76, 25.72], [1.94, 8.5, 23.99], [2.29, 6.76, 22.3], [1.92, 8.5, 20.62], [2.29, 6.77, 18.85], [0.2, 8.15, 29.18], [8.89, 0.86, 27.45], [0.2, 8.15, 25.72], [8.89, 0.86, 23.99], [0.19, 8.17, 22.28], [8.89, 0.87, 20.52], [0.24, 8.1, 18.96], [5.76, 7.46, 29.18], [5.41, 0.16, 27.45], [5.76, 7.46, 25.72], [5.41, 0.16, 23.99], [5.77, 7.46, 22.28], [5.42, 0.16, 20.52], [5.72, 7.42, 18.83], [3.68, 8.85, 29.18], [3.33, 1.55, 27.45], [3.68, 8.85, 25.72], [3.33, 1.55, 23.99], [3.69, 8.87, 22.28], [3.34, 1.57, 20.54], [3.62, 8.81, 18.97]], "largest_force_eV_per_A": 0.048}, "notes_on_the_results": {"warnings": ["NdSb has few states at its Fermi level, which its faces, strain or doping can therefore move, and it's calculated without spin–orbit coupling."]}, "run_times": ["structure search with the learned potential PET-MAD and D3 (123 atoms): 110 s on 16 vCPUs (Intel Xeon).", "r²SCAN+rVV10 relaxation of a slab in our DFT code, 3 runs (32 to 123 atoms): 57 to 936 s each on 16 vCPUs (AMD EPYC).", "r²SCAN+rVV10 single point of a slab in our DFT code (123 atoms): 393 s on 60 vCPUs (AMD EPYC).", "r²SCAN+rVV10 single point of a slab in our DFT code, 2 runs (32 to 91 atoms): 26 to 43 s each on 16 vCPUs (AMD EPYC, Intel Xeon)."]}